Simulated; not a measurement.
{"formula": "Ca2B2O5", "space_group": "P-1", "property": "orbital make-up of the electronic states", "method": {"name": "r²SCAN, with Löwdin's projections of the states", "program": "our DFT code", "known_error": "In our tests on 61 crystals, our DFT code and VASP agreed within 0.05 eV on a centre and 1 point on a share nine times in ten, but another choice of orbitals often changes a share by 10 to 60% of itself, and typically moves a centre by 0.1 eV, or by 0.3 for an early metal's d and 0.7 for a metal's p."}, "notes": ["Our DFT code projects the states on free atoms' orbitals, made orthogonal by Löwdin's method, and our own script averages over energy, so counts and shares are approximate.", "A shell's centre is the mean energy of the middle 80% of its filled states, over all its element's atoms, and its marks are the means around their 10% and 90% points. Its count includes its share of the bonds, so a formally empty shell has one too.", "What a shell has below the lowest energy that is counted, as in the 2s bands of N, O and F, is left out, so its count can be short.", "Energies are from the valence-band top, and states are counted down to −12 eV. A shell may have gaps between its marks, so its centre is a mean and needn't be a level. Weight in a distant band can pull a mark far out, and the centre too.", "The shares of the highest filled and the lowest empty state are means over any states that are degenerate with them. Those within 0.3 eV can differ, since a flatter band nearby can outweigh that state.", "The empty d shell of Ca is projected on for the shares, and not for the counts.", "The d shell of Ca is wide enough to take in part of the neighbours' states, so its weight in the filled states can be too high.", "The remaining notes are on the crystal's structure and ground state.", "The gap in r²SCAN is typically 20 to 30% too narrow, by our tests."], "caution": "Some of these results are doubtful; see the notes after them.", "structure": {"cell": {"a": 3.582, "b": 5.232, "c": 6.304, "alpha": 67.78, "beta": 85.99, "gamma": 88.77}, "sites": [["Ca", "2i", 0.2428, 0.747, 0.7437], ["B", "2i", 0.1899, 0.8126, 0.1875], ["O", "1a", 0, 0, 0], ["O", "2i", 0.26, 0.5614, 0.1798], ["O", "2i", 0.2763, 0.9126, 0.3468]], "relaxed_in": "r²SCAN", "starting_structure": "a calculated one from the Alexandria database"}, "values": {"filled_shells": {"B 2p": {"electrons_per_atom": 1.1, "centre_eV": -4.41, "lower_mark_eV": -7.7, "upper_mark_eV": -2.6}, "O 2p": {"electrons_per_atom": 5.1, "centre_eV": -2.54, "lower_mark_eV": -5.7, "upper_mark_eV": -0.6}}, "shares_within_0.3_eV_of_the_valence_band_top_percent": {"O 2p": 95, "Ca 3d": 3, "the rest": 1}, "shares_within_0.3_eV_of_the_conduction_band_bottom_percent": {"Ca 3d": 12, "O 2p": 2, "B 2p": 1, "the rest": 86}, "shares_of_the_highest_filled_state_percent": {"O 2p": 97, "Ca 3d": 2, "the rest": 1}, "shares_of_the_lowest_empty_state_percent": {"Ca 3d": 10, "O 2p": 1, "the rest": 89}}, "ground_state": {"method": "r²SCAN", "program": "our DFT code", "energy_above_hull_meV_per_atom": 30, "magnetic_order": "none"}, "notes_on_the_results": {"notes": ["The rest of the states lies in shells that aren't named, such as most elements' outer s, or in no orbital, as between the atoms. At the conduction-band bottom it is so large that the named shells are a poor description. Most metals' empty p shells aren't projected on, so their neighbours' counts and shares take in part of that weight.", "The remaining notes are on the crystal's structure and ground state.", "The crystal lies 30 meV per atom above another structure of this formula, a measured one (COD 9017592) in space group P2_1/c."]}, "run_times": {"this_property": ["Our DFT code, r²SCAN single point with density of states, 2 runs (9 atoms, 175 k-points, 1,920-point k-mesh for the density of states): 17 to 40 s each on 16 vCPUs.", "Of these, the runs added for the analysis of the shells (methods run: r²SCAN) used 4.5 vCPU-minutes.", "Of these, the runs added for the analysis of the band edges (methods run: r²SCAN) used 11 vCPU-minutes.", "A calculation may also rest on runs that weren't added for it."]}}